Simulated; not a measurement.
{"formula": "Ca2MgPt2", "space_group": "C2/c", "property": "Bader charges", "method": {"name": "r²SCAN, with Bader's analysis of the density", "program": "our DFT code", "known_error": "In our tests on over 100 crystals, our DFT code's and VASP's mean charges of an element differed by 0.01 e in the median, and by about 0.3 e at most, in perchlorates, where our DFT code's match a calculation with all the electrons."}, "notes": ["A Bader charge is not an oxidation state: in a salt it's usually smaller, and in an alloy it also counts how the atoms share the space.", "Our own script averages the atoms' charges, and gives any maximum of the density on a bond between two like atoms of a non-metal or metalloid to those atoms.", "Electrons between the atoms, as in an electride, count as an atom's unless the density has a maximum there.", "The values leave out spin–orbit coupling."], "caution": "The crystal's structure or ground state is in some doubt; see the notes after the results.", "structure": {"cell": {"a": 10.109, "b": 5.674, "c": 8.009, "beta": 104.04}, "sites": [["Ca", "8f", 0.1491, 0.1425, 0.1474], ["Mg", "4e", 0, 0.6181, 0.25], ["Pt", "8f", 0.1353, 0.3586, 0.5068]], "relaxed_in": "r²SCAN", "starting_structure": "a calculated one from the Alexandria database"}, "values": {"mean_charges_e": {"Ca": 1.36, "Mg": 1.33, "Pt": -2.03}, "mean_basin_volumes_Å3": {"Ca": 14.6, "Mg": 9.5, "Pt": 36.4}}, "ground_state": {"method": "r²SCAN", "program": "our DFT code", "energy_above_hull_meV_per_atom": 9, "magnetic_order": "none"}, "notes_on_the_results": {"notes": ["The remaining notes are on the crystal's structure and ground state.", "The crystal lies 9 meV per atom above another structure of this formula, one from the Materials Project in space group Immm."]}, "run_times": {"this_property": ["Our DFT code, r²SCAN single point with Bader charges (10 atoms, 400 k-points): 16 s on 16 vCPUs (AMD EPYC)."]}}